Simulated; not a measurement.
{"material": "amorphous Ge₀.₆Sc₀.₄O₁.₈ on GaN", "family": "amorphous insulators on GaN and silicon carbide", "design": {"channel": "GaN", "host": "Ge", "guest": "Sc", "share": 0.4, "nitrogen": 0}, "what": "one cell of amorphous Ge₀.₆Sc₀.₄O₁.₈", "formula": "Sc16Ge24O72", "method": "Quenched from the melt with the learned potential PET-MAD, which also gave the vibrations, and relaxed with its cell in r²SCAN (our DFT code). The gap with vibrations is from one snapshot, so its difference from the gap at rest is noisy. A gap is at Γ. It passes over one filled level for every 20 anions, and up to as many empty ones that are spread over fewer than ten atoms. The optical permittivity is from r²SCAN in VASP.", "check_against_measurements": {"summary": "Barriers for holes were compared with 18 photoemission values from three groups, mostly of simple oxides on GaN. A change of insulator within one group's values was 0.63 eV off, against 1.03 eV for predicting no change, but among the metal oxides alone it was hardly better than predicting no change. Barriers for electrons failed the same check (1.6 eV off, no better than no change), and oxynitrides, the interface's own dipole and the other properties are unchecked.", "properties": {"barrier for holes": {"bar": "missed, with an error in a change of 0.63 eV, where 0.5 was allowed and predicting no change gives 1.03", "least_change_taken_as_resolved": "0.65 eV"}}, "failed": {"barrier for electrons": "an error in a change of 1.63 eV, against a bar of 0.50 and 1.60 for predicting no change"}}, "known_limit": "Against 12 measured cases on GaN and SiC, ten of this method's conduction edges were within about 0.8 eV, as often high as low. MgO's was about 3 eV too low, and that of an oxide of Al and Ti 1.5 eV too high. So a change in the barrier for electrons between insulators was no better than predicting none.", "caveats": ["By our own rule, a cell is partly crystallised if its cations' strongest Bragg peak is over half a perfect crystal's. Glassy ones have 0.15 to 0.4 of it, and some lie between.", "The hybrid's gaps of these glasses can miss those of real films by about 2 eV either way. Silica's is 9.9 eV against a measured 8.9 (Afanas'ev and Stesmans, 2000), and MgO's barriers on GaN are 2.3 eV for holes and 0.1 for electrons, against a measured 1.2 and 2.8 (Supardan and colleagues, 2019)."], "quench_ps": 15.0, "partly_crystallised": false, "density_g_cm3": 3.604, "optical_permittivity_zz": 3.037, "gap_ev": {"r2scan": 3.948, "hse06": 5.107, "dielectric_dependent_pbe0": 6.675, "dielectric_dependent_pbe0_with_vibrations": 6.01}, "cations": {"Ge": {"anions_around": 4.125, "median_bond_angstrom": 1.762}, "Sc": {"anions_around": 5.812, "median_bond_angstrom": 2.121}}, "largest_force_left_ev_angstrom": 0.045, "structure_from_learned_potential": {"lattice_angstrom": [[11.9, 0.0, 0.0], [0.0, 11.9, 0.0], [0.0, 0.0, 11.9]], "sites_fractional": [["Ge", 0.7697, 0.4484, 0.3879], ["O", 0.3214, 0.4915, 0.8736], ["Sc", 0.4178, 0.2545, 0.6662], ["O", 0.8953, 0.9321, 0.6383], ["Sc", 0.6401, 0.2003, 0.2734], ["Ge", 0.4418, 0.5242, 0.7916], ["Ge", 0.7518, 0.7316, 0.399], ["O", 0.973, 0.2565, 0.2084], ["O", 0.3709, 0.3322, 0.043], ["O", 0.1746, 0.0058, 0.5628], ["O", 0.0157, 0.4435, 0.6756], ["Ge", 0.2772, 0.8852, 0.2646], ["Sc", 0.5499, 0.9502, 0.388], ["O", 0.9026, 0.4684, 0.3131], ["O", 0.7684, 0.4304, 0.7836], ["O", 0.1089, 0.6833, 0.0056], ["O", 0.5212, 0.251, 0.1638], ["Sc", 0.4895, 0.2067, 0.9795], ["O", 0.9321, 0.6967, 0.7161], ["Ge", 0.2491, 0.5023, 0.2696], ["O", 0.0546, 0.8349, 0.1378], ["O", 0.3916, 0.6336, 0.7077], ["Ge", 0.2656, 0.7109, 0.7096], ["Ge", 0.84, 0.4524, 0.907], ["O", 0.2603, 0.6155, 0.356], ["O", 0.7485, 0.1507, 0.1322], ["O", 0.5432, 0.5764, 0.8864], ["O", 0.0023, 0.1282, 0.6346], ["O", 0.2807, 0.7818, 0.1614], ["O", 0.597, 0.9963, 0.0166], ["Sc", 0.1305, 0.6961, 0.4302], ["Sc", 0.8968, 0.6242, 0.2195], ["O", 0.2856, 0.8404, 0.775], ["O", 0.1812, 0.9839, 0.9851], ["O", 0.6447, 0.0181, 0.6211], ["Ge", 0.0155, 0.5782, 0.7374], ["Ge", 0.0042, 0.3959, 0.2335], ["O", 0.5364, 0.4952, 0.1155], ["Sc", 0.3112, 0.9907, 0.8384], ["O", 0.802, 0.9174, 0.1386], ["O", 0.3978, 0.0739, 0.6975], ["O", 0.2217, 0.5571, 0.1301], ["Sc", 0.0082, 0.9901, 0.5111], ["Ge", 0.0337, 0.0049, 0.9802], ["O", 0.4923, 0.4045, 0.7259], ["O", 0.9908, 0.4883, 0.119], ["Ge", 0.4527, 0.382, 0.1576], ["Ge", 0.9857, 0.7712, 0.0177], ["Sc", 0.9357, 0.9146, 0.2343], ["Sc", 0.1002, 0.5055, 0.9947], ["O", 0.7975, 0.2081, 0.7302], ["Ge", 0.2928, 0.3536, 0.9162], ["O", 0.9977, 0.3262, 0.4838], ["O", 0.7394, 0.5922, 0.3421], ["Sc", 0.2933, 0.895, 0.5097], ["Ge", 0.6614, 0.1479, 0.5464], ["Ge", 0.1579, 0.6993, 0.1519], ["O", 0.212, 0.4218, 0.5059], ["Ge", 0.6304, 0.0078, 0.8727], ["O", 0.3912, 0.9101, 0.351], ["O", 0.175, 0.0697, 0.7944], ["O", 0.7843, 0.4242, 0.528], ["O", 0.7849, 0.7297, 0.5419], ["O", 0.1538, 0.6256, 0.7616], ["O", 0.1515, 0.3611, 0.9401], ["O", 0.8776, 0.6944, 0.0695], ["O", 0.3947, 0.2724, 0.5025], ["O", 0.0116, 0.8149, 0.5043], ["O", 0.5873, 0.2413, 0.6313], ["O", 0.993, 0.0246, 0.3478], ["O", 0.9591, 0.1096, 0.9101], ["O", 0.3696, 0.4168, 0.2712], ["O", 0.9802, 0.8787, 0.9196], ["O", 0.3766, 0.0716, 0.9969], ["Sc", 0.6591, 0.302, 0.7775], ["O", 0.2399, 0.7467, 0.5677], ["O", 0.8666, 0.7699, 0.312], ["Sc", 0.8986, 0.1966, 0.0603], ["Sc", 0.0992, 0.1409, 0.2608], ["O", 0.1383, 0.4049, 0.2906], ["O", 0.967, 0.5366, 0.8778], ["O", 0.4601, 0.9055, 0.55], ["O", 0.2387, 0.0165, 0.2109], ["O", 0.0375, 0.5833, 0.5071], ["O", 0.7475, 0.5221, 0.0021], ["O", 0.5946, 0.3451, 0.9407], ["O", 0.9947, 0.0493, 0.1181], ["O", 0.1858, 0.1918, 0.3907], ["O", 0.525, 0.9253, 0.8035], ["O", 0.366, 0.2491, 0.8457], ["Ge", 0.254, 0.0805, 0.0756], ["Ge", 0.6062, 0.4861, 0.9843], ["O", 0.604, 0.0225, 0.2415], ["O", 0.639, 0.8164, 0.3776], ["O", 0.5888, 0.1496, 0.8529], ["O", 0.5863, 0.121, 0.4222], ["Ge", 0.0676, 0.4434, 0.5303], ["O", 0.6935, 0.3503, 0.3137], ["Ge", 0.6936, 0.0093, 0.1269], ["Ge", 0.1477, 0.1165, 0.6621], ["Sc", 0.8734, 0.295, 0.5939], ["Ge", 0.5081, 0.9802, 0.6653], ["O", 0.063, 0.6598, 0.2612], ["O", 0.225, 0.237, 0.6318], ["O", 0.1817, 0.1967, 0.1161], ["O", 0.8827, 0.3319, 0.9756], ["Ge", 0.905, 0.7879, 0.6033], ["O", 0.7963, 0.1758, 0.5021], ["O", 0.1846, 0.8565, 0.3743], ["Sc", 0.8756, 0.0661, 0.7588], ["Ge", 0.252, 0.2796, 0.4844], ["O", 0.7661, 0.9771, 0.8463]]}, "structure_after_r2scan": {"lattice_angstrom": [[12.201, -0.449, 0.465], [-0.449, 11.85, -0.168], [0.465, -0.168, 11.554]], "sites_fractional": [["Ge", 0.7687, 0.458, 0.3751], ["O", 0.306, 0.4973, 0.8864], ["Sc", 0.4279, 0.2637, 0.6748], ["O", 0.9085, 0.9177, 0.6344], ["Sc", 0.6208, 0.2029, 0.2736], ["Ge", 0.4236, 0.5387, 0.7889], ["Ge", 0.7523, 0.7383, 0.4002], ["O", 0.9615, 0.27, 0.189], ["O", 0.3636, 0.3399, 0.0522], ["O", 0.1936, 0.9969, 0.5834], ["O", 0.0122, 0.4112, 0.6622], ["Ge", 0.2927, 0.8875, 0.2745], ["Sc", 0.5516, 0.9452, 0.4023], ["O", 0.9001, 0.4814, 0.2896], ["O", 0.7869, 0.4058, 0.7529], ["O", 0.1222, 0.6958, 0.994], ["O", 0.5127, 0.2627, 0.1622], ["Sc", 0.4771, 0.2159, 0.9805], ["O", 0.9325, 0.6765, 0.7077], ["Ge", 0.2453, 0.5089, 0.2536], ["O", 0.0505, 0.8364, 0.1423], ["O", 0.3833, 0.6585, 0.7256], ["Ge", 0.2551, 0.7117, 0.719], ["Ge", 0.8391, 0.4456, 0.8862], ["O", 0.2559, 0.6188, 0.3508], ["O", 0.7354, 0.1425, 0.1295], ["O", 0.5348, 0.5801, 0.8729], ["O", 0.0216, 0.1091, 0.6295], ["O", 0.2782, 0.7943, 0.1571], ["O", 0.6069, 0.9333, 0.0315], ["Sc", 0.1318, 0.6946, 0.4294], ["Sc", 0.9031, 0.6431, 0.2111], ["O", 0.2671, 0.8453, 0.7848], ["O", 0.1774, 0.992, 0.0078], ["O", 0.6414, 0.0231, 0.6196], ["Ge", 0.0171, 0.5621, 0.7026], ["Ge", 0.0019, 0.4125, 0.2024], ["O", 0.541, 0.5034, 0.1043], ["Sc", 0.3021, 0.9945, 0.8576], ["O", 0.7859, 0.9219, 0.1826], ["O", 0.4059, 0.0736, 0.7232], ["O", 0.225, 0.5671, 0.1164], ["Sc", 0.0429, 0.9701, 0.5023], ["Ge", 0.047, 0.0257, 0.9541], ["O", 0.4442, 0.4281, 0.6954], ["O", 0.0011, 0.4993, 0.0854], ["Ge", 0.4522, 0.3927, 0.1595], ["Ge", 0.0039, 0.7825, 0.0069], ["Sc", 0.9367, 0.935, 0.2278], ["Sc", 0.1168, 0.5178, 0.9483], ["O", 0.8083, 0.1876, 0.7091], ["Ge", 0.2863, 0.3536, 0.9296], ["O", 0.9955, 0.3143, 0.4525], ["O", 0.7411, 0.5995, 0.3318], ["Sc", 0.302, 0.8871, 0.5248], ["Ge", 0.6584, 0.1581, 0.5517], ["Ge", 0.1599, 0.7036, 0.1436], ["O", 0.221, 0.4091, 0.5012], ["Ge", 0.6288, 0.9837, 0.8918], ["O", 0.3993, 0.882, 0.3643], ["O", 0.1626, 0.0681, 0.8195], ["O", 0.7972, 0.4471, 0.5154], ["O", 0.7797, 0.7218, 0.5454], ["O", 0.1467, 0.6071, 0.7642], ["O", 0.1461, 0.3536, 0.9551], ["O", 0.8902, 0.6983, 0.0529], ["O", 0.4082, 0.2657, 0.5023], ["O", 0.012, 0.7937, 0.4979], ["O", 0.5966, 0.2437, 0.6637], ["O", 0.0025, 0.0364, 0.3537], ["O", 0.9605, 0.1179, 0.8921], ["O", 0.3608, 0.4321, 0.272], ["O", 0.004, 0.8854, 0.9033], ["O", 0.3678, 0.0819, 0.006], ["Sc", 0.6939, 0.2608, 0.8066], ["O", 0.2329, 0.7383, 0.5744], ["O", 0.8736, 0.7818, 0.3149], ["Sc", 0.8871, 0.1921, 0.0499], ["Sc", 0.0724, 0.1953, 0.3085], ["O", 0.1255, 0.4112, 0.2758], ["O", 0.9705, 0.5188, 0.8568], ["O", 0.4586, 0.9015, 0.5666], ["O", 0.2986, 0.0245, 0.2299], ["O", 0.0599, 0.5667, 0.5335], ["O", 0.7428, 0.5312, 0.9618], ["O", 0.5815, 0.351, 0.916], ["O", 0.9747, 0.0512, 0.094], ["O", 0.1893, 0.1833, 0.4139], ["O", 0.5218, 0.9152, 0.8141], ["O", 0.3629, 0.255, 0.8517], ["Ge", 0.2508, 0.0812, 0.1085], ["Ge", 0.6018, 0.4936, 0.9599], ["O", 0.5801, 0.0238, 0.2478], ["O", 0.646, 0.8215, 0.3916], ["O", 0.5998, 0.1295, 0.8973], ["O", 0.5772, 0.1245, 0.4348], ["Ge", 0.0796, 0.4183, 0.516], ["O", 0.6851, 0.3558, 0.31], ["Ge", 0.6835, 0.996, 0.1408], ["Ge", 0.1526, 0.11, 0.6771], ["Sc", 0.8596, 0.3191, 0.5909], ["Ge", 0.5088, 0.9804, 0.6818], ["O", 0.066, 0.6596, 0.2616], ["O", 0.2373, 0.2332, 0.6507], ["O", 0.1745, 0.188, 0.1604], ["O", 0.8313, 0.3144, 0.9541], ["Ge", 0.902, 0.7721, 0.6032], ["O", 0.7826, 0.2054, 0.4855], ["O", 0.1883, 0.8651, 0.3882], ["Sc", 0.8817, 0.0542, 0.7464], ["Ge", 0.2701, 0.2716, 0.497], ["O", 0.7616, 0.9733, 0.8411]]}, "run_times": ["r²SCAN and HSE06 on the channel's crystal in our DFT code (4 atoms): 11 s on 16 vCPUs (Intel Xeon).", "melt, quench and vibrations of the glass with PET-MAD, 6 runs (112 atoms): 1,187 to 1,273 s each on 4 vCPUs (Intel Xeon).", "r²SCAN relaxation of the glass in our DFT code, 6 runs (112 atoms): 120 to 561 s each on 16 vCPUs (AMD EPYC).", "levels of the glass in our DFT code, once with HSE06 and twice with dielectric-dependent PBE0, 6 runs (112 atoms): 342 to 912 s each on 16 vCPUs (AMD EPYC, Intel Xeon).", "melt and quench of the insulator on the channel with PET-MAD, 10 runs (289 atoms): 806 to 1,917 s each on 16 vCPUs (AMD EPYC, Intel Xeon).", "r²SCAN relaxation of the stack in our DFT code, 10 runs (379 atoms): 399 to 1,621 s each on 16 vCPUs (AMD EPYC, Intel Xeon)."]}